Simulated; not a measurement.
{"material": "amorphous Si₆₆La₂₄Sr₁₀ oxide", "family": "silicate glasses and oxynitrides", "design": {"base": "Si", "second": "La", "second_percent": 24, "third": "Sr", "third_percent": 10, "fourth": null, "fourth_percent": 0, "nitrogen": 0}, "nominal_atomic_percent": {"La": 8.63, "O": 64.03, "Si": 23.74, "Sr": 3.6}, "method": "One cell of this glass, which learned potentials quenched from the melt and DFT then relaxed. One cell's values scatter about the glass's. Springs kept the hot anions from pairing. So fast a quench leaves more disorder than a real glass has, and the composition may really crystallise or unmix. VASP then calculated the cells in r²SCAN+rVV10 at one k-point, without spin. A cell counts as relaxed if no force is over 0.15 eV/Å. A learned potential proposes how the ions follow a strain or a field, and directions in which it slides are pinned. That can leave one cell's modulus a fifth too high. The moduli are Voigt's averages, an upper bound. Neighbours are counted within 1.32 times the cation's usual distance to its three nearest anions, and their means are over the cations. The mean bond length averages each kind of bond's median. The formation energy is from the elements' crystals and molecules, whose runs had their own cutoff and k-meshes, with no correction. The electrons' responses are plain r²SCAN's. The spectrum is of independent electrons on a finer mesh, with the empty bands raised by HSE06's shift. Tauc's line is fitted where α is 30,000 to 200,000 per cm, and no gap is given where it ends well below the cells' lowest transitions. The index is at 633 nm, from ε∞ in a finite field, with that spectrum's dispersion.", "check_against_measurements": {"summary": "Against measurements on dense films and bulk glasses of oxides and oxynitrides, this method's mean error, and its root-mean-square error in a change, were: density 1% low and 5% (45 cases); Young's modulus 18% low and 21% (29 cases); index 1% high and 3% (34 cases); dielectric constant κ 3% low and 37% (76 cases); Tauc gap 13% low and 23% (31 cases, and 1 with no value). Over amorphous materials of all sorts, they were 1% high and 2% for 50 bond lengths, and 1% high and 13% for 53 coordination numbers. No formation energy or thermal conductivity was compared.", "properties": {"density": {"bar": "met", "least_change_taken_as_resolved": "12%"}, "Young's modulus": {"bar": "missed, with an error in a change of 21% (23% among films), against a bar of 11% and 64% for predicting no change", "least_change_taken_as_resolved": "26%"}, "refractive index": {"bar": "missed, with an error in a change of 4.1% among films, against a bar of 3.5% and 19% for predicting no change", "least_change_taken_as_resolved": "7%"}, "dielectric constant κ": {"bar": "missed, with an error in a change of 37% (45% among films), against a bar of 15% and 90% for predicting no change", "least_change_taken_as_resolved": "57%"}, "Tauc gap": {"bar": "missed, with an error in a change of 23%, against a bar of 9% and 39% for predicting no change", "least_change_taken_as_resolved": "26%"}, "mean bond length": {"bar": "missed, with an error in a change of 2.7% among films, against a bar of 2% and 22% for predicting no change", "least_change_taken_as_resolved": "4%"}, "mean coordination number": {"bar": "missed, with an error in a change of 13% (15% among films), against a bar of 10% and 69% for predicting no change", "least_change_taken_as_resolved": "17%"}}}, "atoms_in_the_cell": {"La": 8, "O": 64, "Si": 24, "Sr": 4}, "density_g_per_cm3": 3.5, "mean_coordination": 4.889, "mean_bond_length_angstrom": 2.039, "formation_energy_ev_per_atom": -3.201, "static_dielectric_constant": 7.992, "refractive_index": 1.639, "tauc_gap_ev": 6.34, "electronic_dielectric_constant": 2.646, "hse06_gap_between_levels_at_gamma_ev": 5.384, "failures": ["It gave no elastic constants. They came out unstable, which this method's noise can cause."], "structure_from_the_learned_potential": {"cubic_cell_side_angstrom": 11.472, "positions_angstrom": {"La": [[3.695, 2.135, 9.419], [10.097, 1.087, 3.333], [4.928, 0.181, 0.88], [0.323, 7.813, 7.554], [7.012, 3.585, 8.293], [0.971, 3.905, 4.799], [1.701, 11.463, 5.965], [1.936, 9.734, 2.323]], "O": [[2.198, 0.59, 1.673], [2.305, 3.042, 11.149], [10.212, 3.42, 4.325], [5.376, 1.772, 10.952], [1.066, 5.136, 0.941], [4.809, 8.506, 5.476], [7.833, 1.783, 3.19], [7.72, 10.354, 9.161], [0.37, 10.308, 7.733], [4.915, 4.478, 3.091], [9.379, 10.439, 7.05], [2.32, 9.065, 6.477], [4.911, 4.227, 9.469], [9.888, 11.395, 1.349], [5.002, 4.966, 0.572], [3.116, 10.299, 4.318], [1.212, 6.153, 5.929], [9.691, 7.274, 7.028], [3.672, 0.738, 6.637], [8.198, 0.707, 11.033], [5.106, 2.755, 7.29], [9.01, 9.444, 4.684], [1.382, 2.66, 6.561], [8.165, 4.494, 2.923], [3.102, 11.471, 10.375], [10.041, 0.054, 9.339], [0.45, 2.577, 1.43], [3.457, 8.967, 9.555], [10.984, 3.766, 8.098], [0.969, 1.599, 3.826], [7.098, 11.032, 1.626], [7.802, 3.172, 5.359], [5.917, 1.286, 5.206], [10.863, 1.2, 7.08], [6.003, 8.996, 10.473], [3.253, 6.19, 2.048], [7.689, 5.443, 7.412], [1.221, 7.71, 1.446], [3.854, 2.789, 4.888], [11.246, 3.807, 10.66], [7.194, 7.469, 5.931], [8.391, 0.48, 5.237], [0.174, 6.177, 9.281], [1.161, 1.719, 8.954], [10.144, 8.508, 2.534], [6.962, 5.365, 10.456], [0.969, 5.989, 3.373], [2.531, 7.845, 4.189], [3.513, 9.635, 0.68], [5.568, 8.328, 7.974], [8.909, 5.66, 5.086], [4.941, 1.936, 2.501], [8.972, 6.471, 0.434], [4.729, 6.78, 10.034], [7.972, 1.493, 8.466], [8.528, 9.553, 11.461], [8.208, 7.665, 9.714], [2.61, 3.199, 2.731], [1.17, 9.741, 10.952], [11.409, 8.105, 4.82], [6.874, 9.974, 6.249], [5.857, 6.859, 2.272], [9.268, 5.115, 9.603], [11.337, 10.528, 3.956]], "Si": [[6.103, 8.541, 6.447], [8.378, 6.185, 10.47], [0.356, 2.396, 7.776], [4.168, 3.055, 3.302], [3.283, 8.944, 5.207], [2.77, 9.924, 10.713], [8.748, 4.178, 4.371], [5.309, 5.356, 10.494], [0.994, 3.689, 0.248], [1.166, 7.051, 4.612], [10.452, 9.158, 3.939], [10.551, 11.233, 7.813], [10.856, 4.789, 9.398], [7.6, 9.106, 10.182], [7.38, 1.706, 4.721], [4.802, 5.747, 2.026], [8.388, 0.354, 9.457], [8.416, 11.046, 0.762], [1.655, 1.904, 2.377], [4.914, 8.274, 9.47], [8.355, 10.42, 5.819], [4.64, 1.875, 6.049], [8.419, 6.474, 6.459], [1.68, 6.267, 1.881]], "Sr": [[0.537, 0.637, 10.952], [8.118, 6.942, 2.753], [6.827, 3.117, 1.35], [10.725, 8.161, 0.184]]}}, "structure_relaxed_by_dft": {"cubic_cell_side_angstrom": 11.445, "positions_angstrom": {"La": [[3.686, 2.112, 9.401], [10.089, 1.113, 3.305], [4.927, 0.163, 0.899], [0.356, 7.78, 7.568], [6.98, 3.589, 8.247], [1.009, 3.901, 4.812], [1.684, 11.425, 5.957], [1.899, 9.706, 2.317]], "O": [[2.209, 0.586, 1.677], [2.282, 3.006, 11.126], [10.211, 3.437, 4.312], [5.389, 1.743, 10.922], [1.056, 5.123, 0.916], [4.799, 8.469, 5.451], [7.836, 1.798, 3.155], [7.682, 10.333, 9.139], [0.355, 10.264, 7.724], [4.926, 4.491, 3.117], [9.332, 10.426, 7.034], [2.313, 9.03, 6.457], [4.88, 4.207, 9.446], [9.888, 11.376, 1.336], [4.973, 4.944, 0.585], [3.1, 10.27, 4.294], [1.204, 6.13, 5.915], [9.69, 7.272, 7.025], [3.677, 0.702, 6.608], [8.17, 0.704, 11.021], [5.079, 2.745, 7.267], [8.978, 9.43, 4.661], [1.406, 2.635, 6.559], [8.149, 4.516, 2.897], [3.105, 11.44, 10.36], [10.007, 0.051, 9.326], [0.438, 2.562, 1.449], [3.432, 8.937, 9.529], [10.97, 3.756, 8.081], [0.989, 1.598, 3.836], [7.097, 10.97, 1.648], [7.79, 3.189, 5.327], [5.914, 1.292, 5.18], [10.831, 1.191, 7.057], [5.977, 8.977, 10.467], [3.238, 6.149, 2.069], [7.682, 5.455, 7.404], [1.229, 7.688, 1.427], [3.838, 2.775, 4.87], [11.188, 3.761, 10.647], [7.195, 7.477, 5.922], [8.384, 0.498, 5.207], [0.142, 6.162, 9.313], [1.15, 1.685, 8.938], [10.154, 8.534, 2.501], [6.932, 5.325, 10.453], [0.942, 5.967, 3.357], [2.52, 7.808, 4.175], [3.499, 9.601, 0.689], [5.553, 8.317, 7.957], [8.899, 5.675, 5.067], [4.962, 1.95, 2.488], [8.954, 6.458, 0.425], [4.71, 6.758, 10.011], [7.948, 1.506, 8.451], [8.522, 9.521, 11.425], [8.152, 7.629, 9.677], [2.62, 3.206, 2.707], [1.155, 9.72, 10.927], [11.369, 8.085, 4.8], [6.835, 9.98, 6.222], [5.84, 6.877, 2.243], [9.216, 5.06, 9.585], [11.319, 10.528, 3.984]], "Si": [[6.088, 8.535, 6.428], [8.343, 6.154, 10.442], [0.358, 2.378, 7.759], [4.178, 3.063, 3.29], [3.276, 8.912, 5.182], [2.758, 9.894, 10.693], [8.744, 4.196, 4.344], [5.278, 5.33, 10.48], [0.974, 3.664, 0.254], [1.146, 7.031, 4.596], [10.429, 9.158, 3.931], [10.512, 11.199, 7.799], [10.809, 4.759, 9.392], [7.573, 9.079, 10.156], [7.372, 1.719, 4.688], [4.795, 5.743, 2.035], [8.352, 0.359, 9.44], [8.409, 11.007, 0.769], [1.665, 1.903, 2.383], [4.897, 8.255, 9.45], [8.323, 10.413, 5.792], [4.627, 1.856, 6.024], [8.418, 6.48, 6.445], [1.67, 6.241, 1.872]], "Sr": [[0.523, 0.638, 10.941], [8.103, 6.966, 2.724], [6.843, 3.118, 1.308], [10.722, 8.119, 0.151]]}}, "run_times": ["melt and quench on the learned potential PET-MAD-S 1.6 (with VASP's single points, to correct its pressure), 6 runs (97 to 103 atoms): 3,647 to 7,495 s each on 4 vCPUs (AMD EPYC, Intel Xeon).", "r²SCAN+rVV10 relaxation in VASP, 6 runs (97 to 103 atoms): 386 to 1,831 s each on 16 vCPUs (AMD EPYC, Intel Xeon).", "r²SCAN response to a field in VASP, 4 runs (97 to 103 atoms): 1,995 to 3,680 s each on 16 vCPUs (AMD EPYC).", "r²SCAN response to a field in VASP (again, by damped steps, as the Born charges had missed their sum rule), 2 runs (100 to 103 atoms): 2,728 to 2,955 s each on 16 vCPUs (AMD EPYC).", "r²SCAN+rVV10 force constants in VASP, 4 runs (97 to 103 atoms): 813 to 1,275 s each on 16 vCPUs (AMD EPYC).", "r²SCAN+rVV10 elastic constants in VASP, with no result: 1,679 s on 16 vCPUs (Intel Xeon).", "HSE06 levels in VASP, 4 runs (97 to 103 atoms): 205 to 327 s each on 16 vCPUs (AMD EPYC, Intel Xeon).", "r²SCAN optical spectrum in VASP, 4 runs (97 to 103 atoms): 1,004 to 1,361 s each on 16 vCPUs (AMD EPYC).", "r²SCAN+rVV10 elastic constants in VASP, 5 runs (97 to 103 atoms): 991 to 3,897 s each on 16 vCPUs (AMD EPYC)."]}